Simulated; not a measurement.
{"formula": "Y4Te3Se4", "space_group": "C2/m", "property": "relaxed structure and formation energy", "method": {"name": "r²SCAN+rVV10", "program": "dft", "known_error": "On compounds with a large volume per atom in our tests, it missed measured formation enthalpies by 0.06 eV per atom and volumes by 1.7% on average. Its competing phases and elements may have used one too. Put on one zero, their energies agreed within 0.13 meV per atom in nine of ten, but about one magnetic run in fifty ended in another state."}, "notes": ["A learned potential took the relaxation's first steps, and DFT finished it. No distortion of lower symmetry was looked for, except any that an order of spins or orbitals brings, so the crystal may be unstable against one.", "The values with spin–orbit coupling rest on a further run, with no atom moved. All the others leave it out.", "The hull is built from a list of measured and predicted phases of these elements, in the same method. Most of those were relaxed by a learned potential and then loosely by DFT, which in a few left the potential's cell as it was.", "In our tests the cohesive energies of 22 transition metals missed by 0.4 eV per atom on average, and a compound carries its elements' errors in proportion.", "A label such as Te1 counts that element's sites, in the structure's order.", "The formation energy is relative to hcp Y (ferromagnetic in r²SCAN+rVV10, unlike the real metal; the moments lower that metal by about 40 meV per Y atom), trigonal Te and trigonal Se.", "Our list of phases has no other structure of this formula, so none was compared.", "The gap in r²SCAN+rVV10 is typically 20 to 30% too narrow, by our tests."], "values": {"formation_energy_eV_per_atom": -1.835, "energy_above_hull_meV_per_atom": 11, "cohesive_energy_eV_per_atom": 5.08, "band_gap_eV": 1.59, "gap_is_direct": false, "least_direct_gap_eV": 1.73, "density_g_per_cm3": 5.38, "volume_Å3_per_atom": 29.6, "magnetic_order": "none", "formation_energy_with_spin_orbit_eV_per_atom": -1.83, "band_gap_with_spin_orbit_eV": 1.51, "least_direct_gap_with_spin_orbit_eV": 1.63, "dimensions_of_bonding": 3, "is_polar": false, "nearest_neighbours_Å": {"Te–Te": 2.78, "Y–Se": 2.8, "Y–Te": 3.09}, "neighbours": {"Y": "4 Se (1 at 2.80, 2 at 2.85 and 1 at 2.87 Å) and 3 Te (1 at 3.09, 1 at 3.29 and 1 at 3.32 Å) [distorted YSe₄Te₃ pentagonal bipyramid]", "Te1": "4 Y at 3.09 Å", "Te2": "1 Te at 2.78 Å and 4 Y (2 at 3.29 and 2 at 3.32 Å)", "Se1": "4 Y at 2.85 Å", "Se2": "4 Y (2 at 2.80 and 2 at 2.87 Å)"}, "lowest_mixture_of_other_formulas": [{"formula": "Y2Se3", "space_group": "Fddd", "share_of_atoms": 0.606, "formation_energy_eV_per_atom": -2.192, "structure_is_from": "the Materials Project"}, {"formula": "YTe3", "space_group": "Cmcm", "share_of_atoms": 0.242, "formation_energy_eV_per_atom": -1.081, "structure_is_from": "the Materials Project"}, {"formula": "Y2Te3", "space_group": "Fddd", "share_of_atoms": 0.151, "formation_energy_eV_per_atom": -1.685, "structure_is_from": "the Materials Project"}], "energy_above_that_mixture_meV_per_atom": 11}, "structure": {"cell": {"a": 6.974, "b": 13.938, "c": 6.957, "beta": 105.62}, "sites": [["Y", "8j", 0.2404, 0.3425, 0.744], ["Te", "2a", 0, 0, 0], ["Te", "4i", 0.376, 0, 0.6265], ["Se", "4g", 0, 0.2899, 0], ["Se", "4h", 0, 0.2047, 0.5]], "relaxed_in": "r²SCAN+rVV10", "before_relaxation": {"source": "a calculated one, made by putting other elements into a structure from the Materials Project or the Crystallography Open Database and relaxing it with the learned potential PET-OMat", "space_group": "C2/m", "cell": {"a": 7.015, "b": 14.07, "c": 7, "beta": 105.46}, "sites": [["Y", "8j", 0.2405, 0.3424, 0.7441], ["Te", "2a", 0, 0, 0], ["Te", "4i", 0.374, 0, 0.6252], ["Se", "4g", 0, 0.2887, 0], ["Se", "4h", 0, 0.2062, 0.5]]}}, "notes_on_the_results": {"notes": ["Through its 3 Te and 4 Se, Y shares faces with 2 Y, edges with 6 Y, and corners with 3 Y.", "No moments survive from a start with parallel spins.", "The band gap is indirect, from a point near k = (0.36, 0, −0.4) to the zone-boundary point k = (0, 0, 0.5). The least direct gap lies at a point near k = (0.23, 0, −0.34). Here k is in the reciprocal axes of the conventional cell."]}, "run_times": {"relaxation_and_ground_state": ["The learned potential PET-MAD, first guess at the structure, which DFT may not use (11 atoms): 14 s on 4 vCPUs (AMD EPYC).", "r²SCAN+rVV10 single point (11 atoms, 32 k-points, spin-polarised): 6 s on 16 vCPUs (AMD EPYC).", "r²SCAN+rVV10 single point, 2 runs (11 atoms): 9 s (3×3×3 k-mesh) and 18 s (135 k-points) on 4 vCPUs (Intel Xeon).", "r²SCAN+rVV10 relaxation (11 atoms, 32 k-points, 6 steps): 27 s on 4 vCPUs (AMD EPYC 7R43).", "r²SCAN+rVV10 single point with band energies, 2 runs (11 atoms, 36 k-points): 13 s (bands at 55 k-points) and 16 s (bands at 81 k-points) on 4 vCPUs.", "r²SCAN+rVV10 single point with band energies (11 atoms, 36 k-points, bands at 76 k-points): 3 s on one H100 GPU.", "r²SCAN+rVV10+SOC single point with band energies (11 atoms, 3×3×3 k-mesh, bands at 11 k-points): 8 s on 16 vCPUs (AMD EPYC).", "Together these used 10 vCPU-minutes and 3 s of an H100."]}}